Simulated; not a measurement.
{"formula": "CaMn2Cm2Ti2O12", "space_group": "P1", "property": "effective masses", "method": {"name": "r²SCAN+U without spin–orbit coupling or phonons, as the bare bands' conductivity masses, averaged over each edge's carriers at 300 K", "program": "The DFT code and BoltzTraP2 26.3.1"}, "notes": ["A carrier's mass is the harmonic mean over directions.", "The distance to the next band is the least at one k-point, among the states within 0.1 eV of the edge.", "The moments are held in their order, which a real crystal may have lost at 300 K. Another order, even of nearly the same energy, can halve or double a heavy mass.", "Values are capped at 50 mₑ. A heavier mass is only rough, and the interpolation's noise can make it far too light.", "The calculated cell is nearly 4 copies of a smaller one. That folds the bands, so the next band can be the same one, brought from another wavevector.", "These masses can depend strongly on the U, and with the same U two codes differed by a quarter in one of our tests. Real carriers in such a crystal may hop as small polarons, which are left out.", "In reality an actinide's 5f bands are much changed by spin–orbit coupling and by correlation, which are left out, so the figures for any edge that is made of them are only a rough guide.", "The remaining notes are on the crystal's structure and ground state.", "Nearly all the compounds of Cm from which the hull is built are copies of like elements' compounds, so a missing competing phase is likelier than usual.", "In our tests on oxides, the gap in r²SCAN with a U missed measured ones by 0.5 eV on average, and was about as often too wide as too narrow.", "With spin–orbit coupling a gap in r²SCAN+U is usually too narrow, so it needn't be nearer the real one than the gap without.", "r²SCAN+U can choose the wrong magnetic order, or give one to a crystal that really has none."], "caution": "Some of these results are doubtful; see the notes after them.", "structure": {"cell": {"a": 5.325, "b": 5.368, "c": 7.58, "alpha": 89.77, "beta": 90.01, "gamma": 89.64}, "sites": [["Ca", "1a", 0.0019, 0.0051, 0.0003], ["Mn", "1a", 0.0069, 0.5371, 0.2503], ["Mn", "1a", 0.5061, 0.0323, 0.7514], ["Cm", "1a", 0.0166, 0.0755, 0.5], ["Cm", "1a", 0.5139, 0.4977, 0.0003], ["Ti", "1a", 0.0082, 0.5434, 0.735], ["Ti", "1a", 0.5067, 0.0239, 0.2638], ["O", "1a", 0.077, 0.5446, 0.0054], ["O", "1a", 0.2065, 0.8252, 0.2766], ["O", "1a", 0.2145, 0.8328, 0.7251], ["O", "1a", 0.2733, 0.3112, 0.282], ["O", "1a", 0.2783, 0.307, 0.7197], ["O", "1a", 0.4388, 0.0508, 0.9961], ["O", "1a", 0.576, 0.0209, 0.5051], ["O", "1a", 0.7238, 0.7633, 0.7984], ["O", "1a", 0.7304, 0.7566, 0.2033], ["O", "1a", 0.7794, 0.2513, 0.7888], ["O", "1a", 0.7895, 0.2579, 0.213], ["O", "1a", 0.9417, 0.5292, 0.4957]], "relaxed_in": "r²SCAN+U (U = 1.7 eV on Mn and 1.4 eV on Ti)", "starting_structure": "a guess, made by putting other elements into another crystal's structure, with its cell estimated from like compounds, by learned potentials and a fit to DFT's volumes"}, "values": {"electron_mass_mₑ": 1.1, "electron_masses_by_direction_mₑ": {"along c": 0.42, "at 9° from [110]": 4.5, "at 9° from [1−10]": 9.7}, "electron_density_of_states_mass_mₑ": 3.1, "effective_density_of_conduction_states_at_300_K_per_cm3": 1.4e+20, "distance_to_the_next_conduction_band_of_its_spin_eV": 0.06, "hole_mass_mₑ": 11, "hole_masses_by_direction_mₑ": {"along a": 4.1, "at 5° from the normal to the ab plane": "over 50", "at 5° from b": "over 50"}, "hole_density_of_states_mass_mₑ": 11, "effective_density_of_valence_states_at_300_K_per_cm3": 9.1e+20, "distance_to_the_next_valence_band_of_its_spin_eV": 0.01}, "ground_state": {"method": "r²SCAN+U", "program": "dft", "energy_above_hull_meV_per_atom": 60, "magnetic_order": "antiferromagnetic"}, "notes_on_the_results": {"notes": ["Holes: 4.11 mₑ along a, 78 at 5° from the normal to the ab plane and 130 at 5° from b, with a harmonic mean of 11.4. Their density-of-states mass, with all bands and valleys, is 11.0 mₑ. At the edge's own wavevector, the next band of its spin lies 0.12 eV lower. Among the states within 0.1 eV of the edge, that vertical distance falls to about 0.01 eV.", "The gap of these bands, 1.68 eV, is well under HSE06's, 3.01, so their edges may be other states than the real ones, or have other shapes.", "The remaining notes are on the crystal's structure and ground state.", "The ground state's band edges weren't searched for again with spin–orbit coupling, so its gap with that may be too wide."], "on_the_method": {"known_error": "We have no test on magnets or on bands as narrow as its holes', whose masses depend strongly on the functional and the U, and whose real carriers often hop as small polarons."}}, "run_times": {"this_property": ["r²SCAN+U single point with band energies, 10 runs (38 atoms, 96 k-points, spin-polarised): from 3.5 min (bands at 1 k-point) to 16 min (bands at 143 k-points) on 16 vCPUs, summing to 97 min.", "BoltzTraP2, band interpolation and Boltzmann transport (38 atoms, 20 bands, 631 irreducible k-points): 33 s on 4 vCPUs (Intel Xeon).", "Together these used 26 vCPU-hours."]}}